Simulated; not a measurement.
{"formula": "ScPO4", "space_group": "I4_1/amd", "property": "relaxed structure and ground state", "method": {"name": "SCAN", "program": "VASP 6.6.1", "in_general": "The crystal is relaxed with density functional theory in VASP, a plane-wave PAW code, using SCAN, a meta-GGA functional, with spin. DFT starts from a learned potential's guess (PET-MAD or PET-OMat) where that lies near the starting structure, and from the starting structure too where the guess goes far. A few collinear magnetic orders are tried wherever a moment survives, and the relaxation keeps the starting symmetry unless such an order lowers it. All this is at 0 K, for perfectly ordered crystals, without zero-point energy, spin–orbit coupling, a Hubbard U or long-range dispersion forces. VASP gives the energies, forces and stresses, and our own optimiser moves the atoms and the cell, with the stress corrected for the finite cutoff."}, "values": {"volume_Å3_per_atom": 10.43, "density_g_per_cm3": 3.71, "formation_energy_eV_per_atom": -3.21, "band_gap_eV": 5.21, "least_direct_gap_eV": 5.45, "magnetic_order": "none"}, "structure": {"origin_choice": 2, "cell": {"a": 6.582, "c": 5.78}, "sites": [["Sc", "4a", 0, 0.75, 0.125], ["P", "4b", 0, 0.25, 0.375], ["O", "16h", 0, 0.0702, 0.2061]], "relaxed_in": "SCAN", "starting_structure": "a measured one from the Crystallography Open Database", "before_relaxation": {"space_group": "I4_1/amd", "origin_choice": 2, "cell": {"a": 6.589, "c": 5.806}, "sites": [["Sc", "4a", 0, 0.75, 0.125], ["P", "4b", 0, 0.25, 0.375], ["O", "16h", 0, 0.07, 0.2067]]}}, "measured": ["Measured at an unlisted temperature: a = 6.589 Å and c = 5.806 Å (Bernhard et al., American Mineralogist 83, 625, 1998; COD 9001949). The relaxed volume is 0.7% smaller. In the measured cell, the relaxed fractional coordinates put every atom within 0.01 Å of its measured place."], "notes_on_the_results": {"notes": ["Relaxed ScPO₄: space group I4_1/amd, 12 atoms in the primitive cell, 10.43 Å³ per atom, 3.71 g/cm³", "Neighbours: Sc has 8 O (4 at 2.16 and 4 at 2.25 Å) [distorted ScO₈ triangular dodecahedron]. P has 4 O at 1.53 Å. O has 1 P at 1.53 Å and 2 Sc at 2.16 and 2.25 Å. The shortest Sc–Sc distance is 3.59 Å.", "Formation energy: −3.210 eV per atom, from hcp Sc (space group P6_3/mmc, ferromagnetic in SCAN, unlike the real metal), black P (space group Cmce; measured enthalpies usually start from red P or else from white P, which lies higher) and O₂ molecules.", "Magnetism: no moments survive from a start with parallel spins.", "Band gap (SCAN): 5.21 eV, indirect, from Γ to a point near k = (0.44, 0.44, 0). The least direct gap is 5.45 eV, at Γ. Here k is in the reciprocal axes of the conventional cell."]}, "run_times": {"this_calculation": ["VASP, SCAN single point, 2 runs (12 atoms): 79 s (45 k-points, spin-polarised, light settings) and 1.7 min (192 k-points) on 4 vCPUs (Intel Xeon).", "The learned potential PET-OMat, finite-difference Hessian to precondition DFT's relaxation (12 atoms): 9 s on 4 vCPUs (Intel Xeon).", "VASP, SCAN relaxation (12 atoms, 45 k-points, 3 steps): 2.5 min on 4 vCPUs (Intel Xeon).", "VASP, SCAN single point with band energies (12 atoms, 72 k-points, bands at 118 k-points): 6.1 min on 4 vCPUs (Intel Xeon).", "Together these used 47 vCPU-minutes."]}}